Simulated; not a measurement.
{"formula": "Ta2PtTe7", "space_group": "C2/m", "property": "band gap", "method": {"name": "HSE06, without phonons or spin–orbit coupling, but for the values that name the coupling", "program": "dft", "known_error": "In our tests HSE06 closed several narrow gaps, of up to 0.3 eV, and an optical one of 0.75 eV. A zero can also be false where the real crystal has a lower symmetry."}, "notes": ["The calculation keeps the crystal's symmetry, so it could miss a gap that needs orbitals or charges to order, or atoms to pair."], "structure": {"cell": {"a": 15.624, "b": 3.766, "c": 20.128, "beta": 110.53}, "sites": [["Pt", "4i", 0.1897, 0, 0.2029], ["Ta", "4i", 0.2693, 0, 0.9052], ["Ta", "4i", 0.3503, 0, 0.6054], ["Te", "4i", 0.0245, 0, 0.4155], ["Te", "4i", 0.0689, 0, 0.2861], ["Te", "4i", 0.1463, 0, 0.9852], ["Te", "4i", 0.2384, 0, 0.6975], ["Te", "4i", 0.2964, 0, 0.448], ["Te", "4i", 0.3501, 0, 0.1775], ["Te", "4i", 0.4248, 0, 0.8772]], "relaxed_in": "r²SCAN+rVV10", "starting_structure": "a guess, made by putting other elements into another crystal's structure, and relaxing or resizing it with learned potentials"}, "values": {"band_gap_eV": 0.0, "band_gap_with_spin_orbit_eV": 0.0}, "ground_state": {"method": "r²SCAN+rVV10", "program": "dft", "energy_above_hull_meV_per_atom": 8, "band_gap_eV": 0.0, "band_gap_with_spin_orbit_eV": 0.0, "magnetic_order": "none"}, "notes_on_the_results": {"notes": ["The valence and conduction bands overlap, by at least 0.27 eV.", "When HSE06 is made self-consistent with spin–orbit coupling, any gap is still under 0.05 eV."]}, "run_times": {"this_property": ["HSE06 single point with band energies (20 atoms, 24 k-points, bands at 7 k-points): 63 s on 32 vCPUs (Intel Xeon).", "HSE06 single point (20 atoms, 24 k-points): 24 s on 32 vCPUs (AMD EPYC).", "HSE06+SOC single point with band energies (20 atoms, 24 k-points, bands at 4 k-points): 24 min on 8 vCPUs (Intel Xeon).", "Together these used 3.9 vCPU-hours."]}}